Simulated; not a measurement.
{"formula": "Ta2Co3Rh3", "space_group": "Pmmm", "property": "electric field gradients and quadrupole couplings", "method": {"name": "r²SCAN", "program": "dft", "known_error": "In our tests on 74 crystals, none a known magnet or with a U, 83 quadrupole couplings lay typically 10% from the measured ones, but small ones can be far off, and in four salts with nearly degenerate d orbitals Fe's Mössbauer splittings were mostly 1.6 to 3 times too large."}, "notes": ["The gradients are for atoms at rest. Vzz is the tensor's principal value of largest size. A coupling is the size of eQVzz/h, for the isotope's tabulated quadrupole moment Q (Stone, IAEA, INDC(NDS)-0833, 2021). A site's number counts its element's sites in the structure's order.", "Spin–orbit coupling is left out, which can move the gradients at and beside Ta. In our tests it moved some heavy elements' by next to nothing, and Bi's in Bi₂Se₃ by over half.", "The gradients are those of the magnetic state, whose order, uneven filling of the orbitals or slight distortion can give a site a gradient or an asymmetry that the structure's symmetry forbids. Where it makes a site's atoms differ, the largest is given. An NQR line leaves out the hyperfine field of that order, which would split it.", "The remaining notes are on the crystal's structure and ground state.", "r²SCAN puts the magnetic metals Cr, Fe and Co too low in energy beside many of their compounds, so one that has been made can seem unstable, most of all where that element is among its competing phases.", "r²SCAN can give a metal moments that are too large, or that the real one lacks, and can choose the wrong order."], "caution": "Some of these results are doubtful; see the notes after them.", "structure": {"cell": {"a": 3.708, "b": 3.769, "c": 7.68}, "sites": [["Ta", "2q", 0, 0, 0.2434], ["Co", "1b", 0.5, 0, 0], ["Co", "1e", 0, 0.5, 0], ["Co", "1g", 0, 0.5, 0.5], ["Rh", "1d", 0.5, 0, 0.5], ["Rh", "2t", 0.5, 0.5, 0.2421]], "relaxed_in": "r²SCAN", "starting_structure": "a calculated one from the Alexandria database"}, "values": {"sites": {"Ta": {"Vzz_1e21_V_per_m2": 1.3, "asymmetry": 0.73, "isotope": "181Ta", "quadrupole_coupling_size_MHz": 99.4, "highest_NQR_line_MHz": 20.1}, "Co1": {"Vzz_1e21_V_per_m2": 4.03, "asymmetry": 0.81, "Vzz_axis": "along a", "isotope": "59Co", "quadrupole_coupling_size_MHz": 40.9, "highest_NQR_line_MHz": 8.14}, "Co2": {"Vzz_1e21_V_per_m2": 4.32, "asymmetry": 0.6, "Vzz_axis": "along b", "isotope": "59Co", "quadrupole_coupling_size_MHz": 43.9, "highest_NQR_line_MHz": 9.05}, "Co3": {"Vzz_1e21_V_per_m2": 3.7, "asymmetry": 0.78, "Vzz_axis": "along b", "isotope": "59Co", "quadrupole_coupling_size_MHz": 37.6, "highest_NQR_line_MHz": 7.52}, "Rh1": {"Vzz_1e21_V_per_m2": 4.59, "asymmetry": 0.92}, "Rh2": {"Vzz_1e21_V_per_m2": -6.13, "asymmetry": 0.29}}}, "ground_state": {"method": "r²SCAN", "program": "dft", "energy_above_hull_meV_per_atom": 20, "magnetic_order": "ferromagnetic"}, "notes_on_the_results": {"notes": ["By Löwdin's projections, Co1's d orbitals hold 7.82 electrons, and dxy + dx²−y² − (dxz + dyz)/2 − dz² is +0.05, with z along the axis of Vzz; Co2's d orbitals hold 7.79 electrons, and dxy + dx²−y² − (dxz + dyz)/2 − dz² is +0.09, with z along the axis of Vzz; Co3's d orbitals hold 7.71 electrons, and dxy + dx²−y² − (dxz + dyz)/2 − dz² is +0.12, with z along the axis of Vzz. These counts move charge from anions to cations, so they compare only between sites with like neighbours, and to about 0.03 electron. A positive imbalance makes Vzz more positive, but uneven p orbitals, which aren't counted, often outweigh it.", "At Ta, Rh1 and Rh2, a coarser mesh of k-points may change the gradient by up to a quarter, or by 0.04 × 10²¹ V/m² where it is small.", "Where the asymmetry is near 1, Vzz's sign and axis say little."]}, "run_times": {"this_property": ["r²SCAN single point with electric field gradients, 2 runs (8 atoms, spin-polarised): 90 s (1,764 k-points) and 2.1 min (3,584 k-points) on 16 vCPUs (AMD EPYC).", "r²SCAN single point (8 atoms, 800 k-points, spin-polarised): 58 s on 16 vCPUs (AMD EPYC).", "Together these used 74 vCPU-minutes."]}}